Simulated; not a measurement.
{"formula": "Cu2AuBr8", "space_group": "C2/m", "property": "Mössbauer parameters", "of": {"nucleus": "197Au"}, "method": {"name": "r²SCAN+rVV10", "program": "dft", "known_error": "Those of linear gold(I) were 11 to 38% too small, and those of square-planar gold(III) up to 1.9 mm/s off, most of all where the measured one is near zero. These runs use the DFT code's usual PAW data, as the ground state did."}, "notes": ["The hyperfine field rests on the calculated magnetic order, leaves out its orbital and dipolar parts, which can be as large, and isn't given as a value. It has hardly been tested at this nucleus, and may be several times off.", "Spin–orbit coupling is left out, which can move the gradients at and beside Au. In our tests it moved some heavy elements' by next to nothing, and Bi's in Bi₂Se₃ by over half.", "The gradients are those of the magnetic state, whose order, uneven filling of the orbitals or slight distortion can give a site a gradient or an asymmetry that the structure's symmetry forbids.", "The remaining notes are on the crystal's structure and ground state.", "r²SCAN+U+rVV10 can choose the wrong magnetic order, or give one to a crystal that really has none."], "caution": "The crystal's structure or ground state is in some doubt; see the notes after the results.", "structure": {"cell": {"a": 11.556, "b": 9.684, "c": 6.042, "beta": 102.88}, "sites": [["Cu", "4i", 0.2261, 0, 0.7089], ["Au", "2a", 0, 0, 0], ["Br", "4i", 0.2677, 0, 0.3514], ["Br", "4i", 0.4356, 0, 0.8007], ["Br", "8j", 0.0986, 0.1787, 0.8156]], "relaxed_in": "r²SCAN+U+rVV10 (U = 3 eV on Cu)", "starting_structure": "a calculated one from the Alexandria database"}, "values": {"sites": {"Au": {"isomer_shift_mm_per_s": null, "quadrupole_splitting_mm_per_s": -0.65, "Vzz_1e21_V_per_m2": -6.1, "asymmetry": 0.02, "Vzz_axis": "at 84° to its shortest bond (to Br)", "contact_hyperfine_field_T": null}}}, "ground_state": {"method": "r²SCAN+U+rVV10", "program": "dft", "energy_above_hull_meV_per_atom": 111, "magnetic_order": "ferromagnetic", "kind_of_order_is_decided_in_this_method": false}, "notes_on_the_results": {"notes": ["The parameters are for atoms at rest. Velocities are for the γ ray of 77.3 keV. They are calculated without the U, on the structure and in the magnetic order that r²SCAN+U+rVV10 gave. The splitting has the sign of eQVzz, for the ground level's tabulated quadrupole moment Q of +547 mb (Stone, IAEA, INDC(NDS)-0833, 2021).", "At Au the isomer shift comes out as +0.10 mm/s.", "At Au the calculation gives a contact hyperfine field of −1.0 T, counted as positive along the crystal's net spin moment.", "By Löwdin's projections in the DFT code, Au's d orbitals hold 9.37 electrons, and dxy + dx²−y² − (dxz + dyz)/2 − dz² is −0.49, with z along the axis of Vzz. These counts move charge from anions to cations, so they compare only between sites with like neighbours, and to about 0.03 electron. A positive imbalance makes Vzz more positive, but uneven p orbitals, which aren't counted, often outweigh it.", "The isomer shift is against a source in Pt, from the density at the nucleus by a straight line that is fitted to the measured shifts of 12 sites. It misses those by nearly a fifth of their range, so the shift isn't given as a value.", "The remaining notes are on the crystal's structure and ground state.", "The magnetic order is undecided, since the lowest states are too close to rank with confidence.", "The gap depends on the order: in r²SCAN+U+rVV10 and on the same k-points, another state, with opposed spins and no net moment, has a gap that is 0.07 eV wider.", "The electrons with a U may settle in several states, and this is the lowest that a search found in this cell.", "Where a spin is spread over several atoms, as here, the gap in r²SCAN+U+rVV10 was mostly from a tenth to nearly all of HSE06's in our tests."]}, "run_times": {"this_property": ["r²SCAN+rVV10 single point with electric field gradients (11 atoms, 700 k-points, spin-polarised): 88 s on 16 vCPUs (Intel Xeon).", "r²SCAN+rVV10 single point with electric field gradients on a coarser k-mesh as a check (11 atoms, 320 k-points, spin-polarised): 61 s on 16 vCPUs (Intel Xeon).", "r²SCAN+rVV10 single point (11 atoms, 30 k-points, spin-polarised): 46 s on 4 vCPUs (Intel Xeon).", "r²SCAN+rVV10 single point, 2 runs (11 atoms, 320 k-points, spin-polarised): 62 to 77 s each on 16 vCPUs (Intel Xeon).", "Together these used 80 vCPU-minutes."]}}